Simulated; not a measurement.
{"formula": "Sc4Nb2Ga3N3", "space_group": "C2/c", "property": "electric field gradients and quadrupole couplings", "method": {"name": "r²SCAN", "program": "dft", "known_error": "In our tests on 74 crystals, 83 quadrupole couplings of various elements lay typically 10% from the measured ones, and within 25% four times in five, though small ones can be far off."}, "notes": ["The gradients are for atoms at rest. Vzz is the tensor's principal value of largest size. A coupling is the size of eQVzz/h, for the isotope's tabulated quadrupole moment Q (Stone, IAEA, INDC(NDS)-0833, 2021). A site's number counts its element's sites in the structure's order."], "values": {"sites": {"Sc1": {"Vzz_1e21_V_per_m2": 0.88, "asymmetry": 0.2, "isotope": "45Sc", "quadrupole_coupling_size_MHz": 4.71, "highest_NQR_line_MHz": 1.0}, "Sc2": {"Vzz_1e21_V_per_m2": 0.91, "asymmetry": 0.36, "isotope": "45Sc", "quadrupole_coupling_size_MHz": 4.85, "highest_NQR_line_MHz": 1.03}, "Nb": {"Vzz_1e21_V_per_m2": 3.38, "asymmetry": 0.46, "isotope": "93Nb", "quadrupole_coupling_size_MHz": 26.1, "highest_NQR_line_MHz": 4.28}, "Ga1": {"Vzz_1e21_V_per_m2": -16.5, "asymmetry": 0.35, "Vzz_axis": "at 90° to its shortest bond (to Ga)", "isotope": "69Ga", "quadrupole_coupling_size_MHz": 68.1, "highest_NQR_line_MHz": 34.7}, "Ga2": {"Vzz_1e21_V_per_m2": -16.2, "asymmetry": 0.33, "Vzz_axis": "at 90° to its shortest bond (to Ga)", "isotope": "69Ga", "quadrupole_coupling_size_MHz": 67.0, "highest_NQR_line_MHz": 34.1}, "N1": {"Vzz_1e21_V_per_m2": -0.31, "asymmetry": 0.7, "isotope": "14N", "quadrupole_coupling_size_MHz": 0.154, "highest_NQR_line_MHz": 0.143}, "N2": {"Vzz_1e21_V_per_m2": -0.37, "asymmetry": 0.21, "isotope": "14N", "quadrupole_coupling_size_MHz": 0.185, "highest_NQR_line_MHz": 0.148}}}, "structure": {"cell": {"a": 9.592, "b": 5.572, "c": 13.912, "beta": 103.09}, "sites": [["Sc", "8f", 0.1136, 0.079, 0.0921], ["Sc", "8f", 0.2179, 0.086, 0.4079], ["Nb", "8f", 0.0575, 0.417, 0.9221], ["Ga", "4e", 0, 0.8677, 0.25], ["Ga", "8f", 0.143, 0.4378, 0.2494], ["N", "4c", 0.25, 0.25, 0], ["N", "8f", 0.0854, 0.2432, 0.4999]], "relaxed_in": "r²SCAN", "starting_structure": "a calculated one from the Open Quantum Materials Database"}, "ground_state": {"method": "r²SCAN", "program": "dft", "energy_above_hull_meV_per_atom": 123, "magnetic_order": "none"}, "notes_on_the_results": {"notes": ["By Löwdin's projections, Ga1's p orbital along the axis of Vzz holds 1.09 electrons, and the two across it 0.66 each on average; Ga2's p orbital along the axis of Vzz holds 1.09 electrons, and the two across it 0.66 each on average. These counts move charge from anions to cations, so they compare only between sites with like neighbours, and to about 0.03 electron. In our tests such counts followed large changes of a gradient, but not always those of about 10%.", "At Sc1, Sc2, Nb, N1 and N2, a coarser mesh of k-points may change the gradient by up to a quarter, or by 0.04 × 10²¹ V/m² where it is small."]}, "run_times": {"this_property": ["r²SCAN single point with electric field gradients, 2 runs (24 atoms): 37 s (243 k-points) and 57 s (576 k-points) on 16 vCPUs (Intel Xeon).", "r²SCAN single point (24 atoms, 243 k-points): 43 s on 16 vCPUs (Intel Xeon).", "Together these used 37 vCPU-minutes."]}}